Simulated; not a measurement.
{"formula": "Cs2LiCuF6", "space_group": "P-3m1", "property": "relaxed structure and formation energy", "method": {"name": "r²SCAN", "program": "dft", "known_error": "On oxides and halides in our tests, it missed measured formation enthalpies by 0.07 eV per atom and volumes by 1% on average. Its competing phases and elements may have used any of our builds. Put on one zero, their energies agreed within 0.13 meV per atom in nine of ten, but about one magnetic run in fifty ended in another state."}, "notes": ["A learned potential took the relaxation's first steps, and DFT finished it. No distortion of lower symmetry was looked for, except any that an order of spins or orbitals brings, so the crystal may be unstable against one.", "The hull is built from a list of measured and predicted phases of these elements, in the same method. Most of those were relaxed by a learned potential and then loosely by DFT, which in a few left the potential's cell as it was.", "In our tests the cohesive energies of 22 transition metals missed by 0.4 eV per atom on average, and a compound carries its elements' errors in proportion.", "The formation energy is relative to bcc Cs, bcc Li, fcc Cu and F₂ molecules.", "Our list of phases has no other structure of this formula, so none was compared.", "r²SCAN can choose the wrong magnetic order, or give one to a crystal that really has none."], "caution": "Some of these results are doubtful; see the notes after them.", "structure": {"cell": {"a": 6.209, "c": 5.007}, "sites": [["Cs", "2d", "1/3", "2/3", 0.2352], ["Li", "1a", 0, 0, 0], ["Cu", "1b", 0, 0, 0.5], ["F", "6i", 0.1393, 0.8607, 0.7321]], "relaxed_in": "r²SCAN", "before_relaxation": {"source": "a calculated one, made by putting other elements into a structure from the Materials Project or the Crystallography Open Database and relaxing it with the learned potential PET-OMat", "space_group": "P-3m1", "cell": {"a": 6.314, "c": 5.122}, "sites": [["Cs", "2d", "1/3", "2/3", 0.2385], ["Li", "1a", 0, 0, 0], ["Cu", "1b", 0, 0, 0.5], ["F", "6i", 0.1393, 0.8607, 0.7324]]}}, "values": {"formation_energy_eV_per_atom": -2.61, "energy_above_hull_meV_per_atom": 0, "cohesive_energy_eV_per_atom": 3.82, "band_gap_eV": 2.21, "gap_is_direct": false, "least_direct_gap_eV": 2.75, "density_g_per_cm3": 4.47, "volume_Å3_per_atom": 16.72, "magnetic_order": "ferromagnetic", "kind_of_order_is_decided_in_this_method": false, "net_moment_μB_per_formula_unit": 2.0, "dimensions_of_bonding": 3, "is_polar": false, "nearest_neighbours_Å": {"Cu–F": 1.9, "Li–F": 2.01, "Cs–F": 3.12}, "neighbours": {"Cs": "12 F (6 at 3.12, 3 at 3.25 and 3 at 3.27 Å) [CsF₁₂ anticuboctahedron]", "Li": "6 F at 2.01 Å [LiF₆ octahedron, angles 80 to 100°]", "Cu": "6 F at 1.90 Å [CuF₆ octahedron, angles 86 to 94°]", "F": "1 Cu at 1.90 Å, 1 Li at 2.01 Å and 4 Cs (2 at 3.12, 1 at 3.25 and 1 at 3.27 Å)"}, "shortest_distances_of_other_pairs_Å": {"Li–Cu": 2.5, "Cs–Li": 3.77, "Cs–Cu": 3.82}, "lowest_mixture_of_other_formulas": [{"formula": "Cs2CuF5", "space_group": "P4/mmm", "share_of_atoms": 0.8, "formation_energy_eV_per_atom": -2.442, "structure_is_from": "Alexandria"}, {"formula": "LiF", "space_group": "Fm-3m", "share_of_atoms": 0.2, "formation_energy_eV_per_atom": -3.171, "structure_is_from": "the Materials Project"}], "energy_above_that_mixture_meV_per_atom": -22}, "notes_on_the_results": {"notes": ["Another state ties with parallel spins, which are shown by convention.", "The lowest orders that were compared lie within 1 meV per magnetic atom of each other, so in this method the crystal would order only below about 10 K, if at all, unless other pairs of spins couple more strongly.", "Through its 6 F, Li shares faces with 2 Cu. Through its 6 F, Cu shares faces with 2 Li. That count leaves out Cs.", "The magnetic order is undecided, since the lowest states are too close to rank with confidence.", "The band gap runs from the top of the valence bands at Γ in the majority spin to the bottom of the conduction bands at M in the other. The least direct gap within one spin lies at A.", "Without a U, the gap in r²SCAN of a compound with moments on an open d shell can be several times too narrow."]}, "run_times": {"relaxation_and_ground_state": ["The learned potential PET-MAD, first guess at the structure, which DFT may not use (10 atoms): 11 s on 4 vCPUs (Intel Xeon).", "r²SCAN single point, 7 runs: from 7 s (10 atoms, 48 k-points, light settings) to 20 s (10 atoms, 252 k-points, spin-polarised) on 4 vCPUs (AMD EPYC), summing to 85 s.", "r²SCAN single point (20 atoms, 126 k-points, spin-polarised): 25 s on 16 vCPUs (AMD EPYC).", "r²SCAN relaxation (10 atoms, 80 k-points, spin-polarised, 5 steps): 13 s on 4 vCPUs (AMD EPYC).", "r²SCAN single point with band energies (10 atoms, 252 k-points, bands at 51 k-points, spin-polarised): 9 s on 16 vCPUs (AMD EPYC).", "r²SCAN single point with band energies (10 atoms, 252 k-points, bands at 14 k-points, spin-polarised): 21 s on 4 vCPUs (Intel Xeon).", "Together these used 18 vCPU-minutes."]}}